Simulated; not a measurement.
{"formula": "Ca8ZnGa2", "space_group": "C2/m", "property": "optical response and colour of a metal", "method": {"name": "r²SCAN", "program": "dft", "known_error": "In our tests on 21 metals, its reflectance near 633 nm missed the measured one by 4 percentage points in the median, but by 19 to 28 in copper, TiN and AuAl₂, and in an earlier test by 38 in VN."}, "notes": ["The spectrum is that of independent particles, without local fields or spin–orbit coupling. The free electrons' damping isn't calculated, but taken as 0.1 eV. The transitions between bands are smeared by 0.1 eV, and their lifetimes, which would smooth peaks and dips, are left out.", "A reflectance is a flat surface's at normal incidence, and the colour is that of its mirror reflection in daylight. They and ε are means over polarisations. The film is free-standing and has that mean ε, and the sunlight is AM1.5G. The sphere is far smaller than the wavelength, and a value for a range is a mean over photon energy. The dip is the lowest clear local minimum from 390 to 750 nm, and its place is only rough.", "The lowest plasmon is taken as the first energy at which ε₁ rises through zero with an ε₂ under 2, or under 5 if that zero is sharp. The strongest peak of energy loss can lie far higher. Over 8 eV ε₁ often grazes zero, so the plasmon can be many eV wide, and another zero could have counted. Its energy hasn't been tested against measurement."], "structure": {"cell": {"a": 18.751, "b": 5.241, "c": 7.377, "beta": 109.3}, "sites": [["Ca", "4i", 0.0977, 0, 0.4504], ["Ca", "4i", 0.1687, 0, 0.9599], ["Ca", "4i", 0.297, 0, 0.6907], ["Ca", "4i", 0.4687, 0, 0.2101], ["Zn", "2a", 0, 0, 0], ["Ga", "4i", 0.3182, 0, 0.2985]], "relaxed_in": "r²SCAN", "starting_structure": "a calculated one from the Alexandria database"}, "values": {"unscreened_plasma_energy_of_free_electrons_eV": 1.84, "least_unscreened_plasma_energy_over_polarisations_eV": 1.29, "polarisation_of_plasmon_and_onset": "in the direction in which the crystal conducts best", "lowest_plasmon_eV": 10.41, "interband_onset_eV": null, "reflectance_percent": {"450 nm": 56, "550 nm": 54, "633 nm": 56, "650 nm": 58}, "permittivity_at_633_nm": {"ε1": -5.6, "ε2": 12}, "dip_in_reflectance": {"wavelength_nm": 580, "reflectance_percent": 53}, "interband_ε2": {"0.5 eV": 50, "0.75 eV": 49, "1 eV": 31, "1.25 eV": 25, "1.5 eV": 22, "2 eV": 12, "3 eV": 5.4, "5 eV": 3.2}, "plasmonic_quality_−ε1/ε2_at_633_nm": 0.47, "colour_CIELAB": {"L*": 79, "a*": -1, "b*": -2, "C*": 2}, "sunlight_absorbed_by_an_opaque_piece_percent": 41, "daylight_through_a_10_nm_film_percent": 35, "width_of_hyperbolic_range_eV": 0.0, "absorption_of_a_small_sphere_in_water_um2_per_um3": {"400 to 700 nm": 30, "700 to 1350 nm": 6.3}, "mean_interband_ε2_from_800_to_2500_nm": 35}, "ground_state": {"method": "r²SCAN", "program": "dft", "energy_above_hull_meV_per_atom": 9, "magnetic_order": "none"}, "notes_on_the_results": {"notes": ["The free electrons' plasma energy is 1.84 eV (2.1 along b, 2.0 at 6° from c and 1.3 nearly perpendicular to the bc plane). The plasmon is given for light polarised in the direction in which the crystal conducts best. That polarisation's ε₁ first rises through zero at 0.28 eV, but with an ε₂ of 66 that is too damped to count as a plasmon. The lowest zero that is sharp, or has little loss, is the plasmon at 10.41 eV.", "For light polarised in the direction in which the crystal conducts best, the ε₂ of the transitions between bands is already over 1 at 0.3 eV, the lowest energy that is looked at, so no onset is given. A clear window, in which it stays under 1 just above the plasmon, is looked for only where the plasmon lies under 5 eV.", "At 633 nm, by axis, ε is −8.3 + 13i at 36° from a, −7.0 + 14i at 17° from c and −1.7 + 8.7i along b. Depending on the polarisation, the reflectance runs from 44 to 62%, a contrast of 18 points.", "Between 0.5 and 5 eV, a small sphere of it in water absorbs with its most prominent peak at 4.44 eV, where its cross-section for each volume is 102 μm² per μm³ and ε is −1.8 + 3.0i for the polarisation that absorbs most. The sphere's plasmon needs ε₁ near −3.5 and a small ε₂.", "From 4.82 eV to 5.67 eV, ε₁ is negative for one polarisation and positive for another, and that is the widest of several such stretches. But to count as hyperbolic it has to be larger in size than ε₂ in both, and no such range is 0.05 eV wide. Within that stretch it comes nearest at 4.92 eV, where ε is −1.3 + 3.9i along b and 0.19 + 3.0i at 30° from c."]}, "run_times": {"this_property": ["r²SCAN single point with independent-particle optics (11 atoms, 200 k-points, 100-point k-mesh for the optics, 193 bands, k·p interpolation between the k-points): 54 s on 16 vCPUs (AMD EPYC)."]}}